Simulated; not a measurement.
{"formula": "C6N4S2Cl2", "space_group": "P2_1/c", "property": "electric field gradients and quadrupole couplings", "method": {"name": "r²SCAN+rVV10", "program": "dft", "known_error": "In our tests on 74 crystals, 83 quadrupole couplings of various elements lay typically 10% from the measured ones, and within 25% four times in five, though small ones can be far off."}, "notes": ["The gradients are for atoms at rest. Vzz is the tensor's principal value of largest size. A coupling is the size of eQVzz/h, for the isotope's tabulated quadrupole moment Q (Stone, IAEA, INDC(NDS)-0833, 2021). A site's number counts its element's sites in the structure's order."], "caution": "Some of these results are doubtful; see the notes after them.", "structure": {"cell": {"a": 3.734, "b": 7.428, "c": 15.547, "beta": 103.65}, "sites": [["C", "4e", 0.0341, 0.0968, 0.0786], ["C", "4e", 0.1683, 0.6678, 0.5065], ["C", "4e", 0.2034, 0.5722, 0.5855], ["N", "4e", 0.0335, 0.2118, 0.1458], ["N", "4e", 0.3125, 0.668, 0.9991], ["S", "4e", 0.1957, 0.6143, 0.8962], ["Cl", "4e", 0.4428, 0.6586, 0.6838]], "relaxed_in": "r²SCAN+rVV10", "starting_structure": "a measured one from the Crystallography Open Database"}, "values": {"sites": {"C1": {"Vzz_1e21_V_per_m2": -1.71, "asymmetry": 0.63}, "C2": {"Vzz_1e21_V_per_m2": -1.73, "asymmetry": 0.72}, "C3": {"Vzz_1e21_V_per_m2": 2.42, "asymmetry": 0.89}, "N1": {"Vzz_1e21_V_per_m2": -7.3, "asymmetry": 0.24, "isotope": "14N", "quadrupole_coupling_size_MHz": 3.61, "highest_NQR_line_MHz": 2.93}, "N2": {"Vzz_1e21_V_per_m2": -7.16, "asymmetry": 0.3, "isotope": "14N", "quadrupole_coupling_size_MHz": 3.54, "highest_NQR_line_MHz": 2.92}, "S": {"Vzz_1e21_V_per_m2": 18.5, "asymmetry": 0.26, "isotope": "33S", "quadrupole_coupling_size_MHz": 31.0, "highest_NQR_line_MHz": 15.7}, "Cl": {"Vzz_1e21_V_per_m2": 37.0, "asymmetry": 0.18, "Vzz_axis": "towards a neighbouring C", "isotope": "35Cl", "quadrupole_coupling_size_MHz": 73.1, "highest_NQR_line_MHz": 36.7}}}, "ground_state": {"method": "r²SCAN+rVV10", "program": "dft", "energy_above_hull_meV_per_atom": 260, "magnetic_order": "none"}, "notes_on_the_results": {"notes": ["By Löwdin's projections, Cl's p orbital along the axis of Vzz holds 1.23 electrons, and the two across it 1.92 each on average. These counts move charge from anions to cations, so they compare only between sites with like neighbours, and to about 0.03 electron. In our tests such counts followed large changes of a gradient, but not always those of about 10%.", "Where the asymmetry is near 1, Vzz's sign and axis say little.", "The remaining notes are on the crystal's structure and ground state.", "In our tests on crystals of molecules, so narrow a gap in r²SCAN+rVV10 was typically 25 to 40% narrower than HSE06's, which may itself be too narrow."]}, "run_times": {"this_property": ["r²SCAN+rVV10 single point with electric field gradients (28 atoms, 96 k-points): 14 s on 16 vCPUs (AMD EPYC).", "r²SCAN+rVV10 single point (28 atoms, 96 k-points): 19 s on 16 vCPUs (AMD EPYC).", "Together these used 8.8 vCPU-minutes."]}}